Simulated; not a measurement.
{"formula": "HfMoCo4", "space_group": "F-43m", "property": "electric field gradients and quadrupole couplings", "method": {"name": "r²SCAN", "program": "dft", "known_error": "In our tests on 74 crystals, none a known magnet or with a U, 83 quadrupole couplings lay typically 10% from the measured ones, but small ones can be far off, and in four salts with nearly degenerate d orbitals Fe's Mössbauer splittings were mostly 1.6 to 3 times too large."}, "notes": ["The gradients are for atoms at rest. Vzz is the tensor's principal value of largest size. A coupling is the size of eQVzz/h, for the isotope's tabulated quadrupole moment Q (Stone, IAEA, INDC(NDS)-0833, 2021).", "Spin–orbit coupling is left out, which can move the gradients at and beside Hf. In our tests it moved some heavy elements' by next to nothing, and Bi's in Bi₂Se₃ by over half.", "The gradients are those of the magnetic state, whose order, uneven filling of the orbitals or slight distortion can give a site a gradient or an asymmetry that the structure's symmetry forbids. Where it makes a site's atoms differ, the largest is given. An NQR line leaves out the hyperfine field of that order, which would split it.", "The remaining notes are on the crystal's structure and ground state.", "r²SCAN puts the magnetic metals Cr, Fe and Co too low in energy beside many of their compounds, so one that has been made can seem unstable, most of all where that element is among its competing phases.", "r²SCAN can give a metal moments that are too large, or that the real one lacks, and can choose the wrong order."], "values": {"sites": {"Hf": {"Vzz_1e21_V_per_m2": 0.0}, "Mo": {"Vzz_1e21_V_per_m2": 0.0}, "Co": {"Vzz_1e21_V_per_m2": -3.85, "asymmetry": 0.0, "Vzz_axis": "along ⟨111⟩", "isotope": "59Co", "quadrupole_coupling_size_MHz": 39.1, "highest_NQR_line_MHz": 8.39}}}, "structure": {"cell": {"a": 6.8}, "sites": [["Hf", "4a", 0, 0, 0], ["Mo", "4c", 0.25, 0.25, 0.25], ["Co", "16e", 0.6247, 0.6247, 0.6247]], "relaxed_in": "r²SCAN", "starting_structure": "a calculated one from the Alexandria database"}, "ground_state": {"method": "r²SCAN", "program": "dft", "energy_above_hull_meV_per_atom": 93, "magnetic_order": "ferromagnetic"}, "notes_on_the_results": {"notes": ["Among the atoms of Co, Vzz lies along 4 different directions.", "By Löwdin's projections, Co's d orbitals hold 7.73 electrons, and dxy + dx²−y² − (dxz + dyz)/2 − dz² is −0.03, with z along the axis of Vzz. These counts move charge from anions to cations, so they compare only between sites with like neighbours, and to about 0.03 electron. A positive imbalance makes Vzz more positive, but uneven p orbitals, which aren't counted, often outweigh it."]}, "run_times": {"this_property": ["r²SCAN single point with electric field gradients (6 atoms, 17×17×17 k-mesh, spin-polarised): 77 s on 16 vCPUs (Intel Xeon).", "r²SCAN single point with electric field gradients (6 atoms, 13×13×13 k-mesh, spin-polarised): 97 s on 4 vCPUs (Intel Xeon).", "r²SCAN single point (6 atoms, 10×10×10 k-mesh, spin-polarised): 60 s on 4 vCPUs (Intel Xeon).", "Together these used 31 vCPU-minutes."]}}